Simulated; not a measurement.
{"formula": "Ag3Sc(PO4)2", "space_group": "C2/m", "property": "orbital make-up of the electronic states", "method": {"name": "r²SCAN, with Löwdin's projections of the states", "program": "our DFT code", "known_error": "In our tests on 61 crystals, our DFT code and VASP agreed within 0.05 eV on a centre and 1 point on a share nine times in ten, but another choice of orbitals often changes a share by 10 to 60% of itself, and typically moves a centre by 0.1 eV, or by 0.3 for an early metal's d and 0.7 for a metal's p."}, "notes": ["Our DFT code projects the states on free atoms' orbitals, made orthogonal by Löwdin's method, and our own script averages over energy, so counts and shares are approximate.", "A shell's centre is the mean energy of the middle 80% of its filled states, over all its element's atoms, and its marks are the means around their 10% and 90% points. Its count includes its share of the bonds, so a formally empty shell has one too.", "What a shell has below the lowest energy that is counted, as in the 2s bands of N, O and F, is left out, so its count can be short.", "Energies are from the valence-band top, and states are counted down to −12 eV. A shell may have gaps between its marks, so its centre is a mean and needn't be a level. Weight in a distant band can pull a mark far out, and the centre too.", "The shares of the highest filled and the lowest empty state are means over any states that are degenerate with them. Those within 0.3 eV can differ, since a flatter band nearby can outweigh that state.", "The d shell of Sc is wide enough to take in part of the neighbours' states, so its weight in the filled states can be too high.", "The remaining notes are on the crystal's structure and ground state.", "r²SCAN puts Cu's and Ag's filled d levels too high, so such a compound's gap is typically 0.8 to 1.5 eV too narrow, and can close."], "caution": "Some of these results are doubtful; see the notes after them.", "structure": {"cell": {"a": 8.801, "b": 5.48, "c": 7.385, "beta": 96.54}, "sites": [["Ag", "2a", 0, 0, 0], ["Ag", "4i", 0.3621, 0, 0.8425], ["Sc", "2c", 0, 0, 0.5], ["P", "4i", 0.3312, 0, 0.2879], ["O", "4i", 0.2209, 0, 0.4317], ["O", "4i", 0.2422, 0, 0.095], ["O", "8j", 0.0632, 0.2728, 0.6958]], "relaxed_in": "r²SCAN", "starting_structure": "a calculated one, made by putting other elements into a structure from the Materials Project or the Crystallography Open Database and relaxing it with the learned potential PET-OMat"}, "values": {"filled_shells": {"Ag 4d": {"electrons_per_atom": 9.9, "centre_eV": -1.93, "lower_mark_eV": -3.5, "upper_mark_eV": -0.8}, "Sc 3d": {"electrons_per_atom": 1.1, "centre_eV": -4.39, "lower_mark_eV": -7.4, "upper_mark_eV": -1.5}, "P 3p": {"electrons_per_atom": 1.1, "centre_eV": -6.0, "lower_mark_eV": -6.6, "upper_mark_eV": -3.2}, "O 2p": {"electrons_per_atom": 5.0, "centre_eV": -3.7, "lower_mark_eV": -6.9, "upper_mark_eV": -1.0}}, "shares_within_0.3_eV_of_the_valence_band_top_percent": {"Ag 4d": 56, "O 2p": 36, "P 3p": 1, "Sc 3d": 1, "the rest": 7}, "shares_within_0.3_eV_of_the_conduction_band_bottom_percent": {"O 2p": 10, "Ag 4d": 10, "Sc 3d": 1, "the rest": 78}, "shares_of_the_highest_filled_state_percent": {"Ag 4d": 51, "O 2p": 43, "the rest": 6}, "shares_of_the_lowest_empty_state_percent": {"Ag 4d": 11, "O 2p": 7, "Sc 3d": 1, "the rest": 80}}, "ground_state": {"method": "r²SCAN", "program": "our DFT code", "energy_above_hull_meV_per_atom": 17, "magnetic_order": "none"}, "notes_on_the_results": {"notes": ["The rest of the states lies in shells that aren't named, such as most elements' outer s, or in no orbital, as between the atoms. At the conduction-band bottom it is so large that the named shells are a poor description. Most metals' empty p shells aren't projected on, so their neighbours' counts and shares take in part of that weight."]}, "run_times": {"this_property": ["Our DFT code, r²SCAN single point with density of states (14 atoms, 144 k-points, 1,152-point k-mesh for the density of states): 26 s on 16 vCPUs (AMD EPYC)."]}}